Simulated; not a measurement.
{"subject": "Diffusion of one Ru adatom on W(110) under 3% of biaxial compression", "series": ["Adatoms on W(110) under 3% of biaxial compression, in which the adatom changes", "Ru adatoms on W(110), under strain, in which the biaxial strain changes"], "substrate": "The cell has W₆₄ and one adatom, in 10.62 × 10.62 Å at 109°, and is 22.2 Å high. It was cut from the bcc crystal (a = 3.162 Å in r²SCAN+rVV10), with close-packed rows along x, and its lowest 32 atoms are held. The clean slab was relaxed in each semilocal method, also from one random shake, which found nothing lower by over 0.02 eV. No other reconstruction was tried, whatever the real face does.", "method": {"r²SCAN+rVV10": "Plane-wave PAW in the DFT code, with a cutoff of 450 eV (the middle of a smooth one), 3 × 3 k-points centred on Γ, Gaussian smearing of 0.15 eV extrapolated to zero, and a dipole correction. Sites and saddles were run without spin, unless a test of each found a lower magnetic state. Each site and saddle is converged to 0.03 eV/Å on DFT's own forces, and each saddle's DFT curvature along its path is negative or nearly zero, unless a doubt says otherwise. Forces had an SCF tolerance of 1e-6 eV an atom, which is looser than the default. Each energy had the default, and the program's search for lower electronic states.", "PBEsol": "Converged in the same way at its own lattice constant (-0.2%), with a cutoff of 420 eV. Its points began at r²SCAN+rVV10's, and it had no search of its own for other sites or paths.", "RPBE": "Converged in the same way at its own lattice constant (+1.1%), with a cutoff of 420 eV. Its points began at r²SCAN+rVV10's, and it had no search of its own for other sites or paths.", "search": "The learned potential PET-MAD-S v1.6.0 and then PET-OMat-S v1.0.0, corrected to this case's 8 r²SCAN+rVV10 points, proposed the structures. From 6 unlike places it found 1 site and traced 2 paths between sites, and 2 exchanges with one surface atom, of which DFT followed the lowest if it came within about 0.6 eV of the hops. Every energy here is DFT's, but which sites a saddle joins, and the stability of each point in other directions, rest on that corrected potential. An exchange that DFT didn't follow can still end far below the adatom's lowest site.", "left_out": "The energies have no zero-point or thermal part, and no spin–orbit coupling. The cell is neutral, and the surface has no defects but those named."}, "known_errors": ["No measurement on a strained, capped, alloyed or partly covered metal was compared. Against 87 measured barriers on flat faces, mostly of metals, r²SCAN+rVV10's median error is 26% (0.08 eV), more often too high than too low, which misses our mark of 20%. Between cases that share an adatom or a substrate and differ by over 0.1 eV, it has the right order in 169 of 186 pairs, with a mean error of 47% of the mean difference. The measurements have errors too, and those of different laboratories sometimes differ severalfold. On the 67 that all three have, the median errors are 25% in r²SCAN+rVV10, 26% in PBEsol and 19% in RPBE.", "Against 26 measured adsorption energies of metal atoms, nearly all on metals, r²SCAN+rVV10's median error is 26% (0.53 eV; always guessing the measured median gives 15%), and it binds too strongly in 21. That misses our mark of 10%.", "A harder search from other starts, begun on another potential, was made for 24 random cases of this sort. It changed none of 31 barriers by over 0.03 eV, and 2 more had a value in only one of the searches. Rearranged structures are only met by chance, and it met one over 0.1 eV below the usual search's lowest in 1 of those cases. In one its lowest site was 1.6 eV (20%) higher.", "In 15 random cases on flat metals, two more layers with a finer k-mesh and more vacuum changed barriers by a mean of 0.01 eV (2% of their mean size) and at most 0.03 eV, and adsorption energies by a mean of 0.04 eV (1% or less of their mean size) and at most 0.14 eV. In 1 case the larger cell gave no barrier. In one more the two cells' lowest sites were unlike structures, 2.8 eV apart.", "In 11 random cases on flat metals, a wider cell changed barriers by a mean of 0.01 eV (3% of their mean size) and at most 0.07 eV, and adsorption energies by a mean of 0.04 eV (1% of their mean size) and at most 0.11 eV. In one more the two cells' lowest sites were unlike structures, 1.1 eV apart."], "meanings": "An adsorption energy is from the clean slab and the free atom, and is negative where the atom binds. A barrier for hopping is the highest saddle on the lowest route that was found from the adatom's lowest site to a copy of it, less that site's energy. A structure counts as rearranged, and not as a site, if an atom of the slab has left its place, or if the adatom lies over 2 Å below where it would touch the slab from above (by covalent radii).", "energies_eV": {"barrier for hopping, in the easiest direction": {"r²SCAN+rVV10": 0.913, "PBEsol": 0.906, "RPBE": 0.843}, "adsorption energy": {"r²SCAN+rVV10": -6.591, "PBEsol": -7.507, "RPBE": -6.128}}, "agreement_between_methods": ["The barrier for hopping spans 0.070 eV among these 3 methods, or 8% of their mean size.", "The adsorption energy spans 1.379 eV among these 3 methods, or 20% of their mean size.", "They agree on the sign of each energy that more than one of them gives."], "rates_per_second": {"about": "At 25, 100, 250 and 400 °C, for crossing one copy of that saddle from the site that its barrier counts from, by transition-state theory with no tunnelling or recrossing. Every method takes r²SCAN+rVV10's prefactors, which treat the adatom alone, on a held slab, as a quantum harmonic oscillator. The prefactors haven't been checked against measurements, and an error of 0.1 eV in a barrier changes a rate 49-fold at 25 °C and 5.6-fold at 400 °C.", "hopping, in the easiest direction": {"prefactor": "2.1e12, 2.1e12, 2.1e12, 2.1e12 (from vibrations of 2.0, 4.0 and 7.4 THz at the site, and 3.9 and 7.4 THz across the saddle)", "r²SCAN+rVV10": "7.8e-4, 9.9e-1, 3.4e3, 3.1e5", "PBEsol": "1.0e-3, 1.2e0, 4.0e3, 3.5e5", "RPBE": "1.2e-2, 8.7e0, 1.6e4, 1.0e6", "fastest_over_slowest": "15, 8.8, 4.7, 3.3"}}, "routes_in_r²SCAN+rVV10": {"barrier for hopping, in the easiest direction": "Routes of this height span the whole plane. On the corrected potential one of them has 1 move, of 2.7 Å, and advances by (2.7, 0.0) Å."}, "sites_and_saddles_in_r²SCAN+rVV10": {"lowest site": {"place": "a long bridge (the lattice's own site)", "nearest_neighbours_A": "2 W at 2.40, 2 W at 2.78", "height_over_the_clean_slab's_outermost_atom_A": 1.85, "most_displaced_atom_of_the_slab": "W, by 0.08 Å", "adatom's_Bader_charge_e": -0.6, "adatom's_Hirshfeld_moment_muB": 0.0, "change_in_the_work_function_eV": -0.46, "atoms_around_the_adatom_A": "Ru 0.00 0.00 0.00; W 0.91 1.28 -1.81; W -0.91 -1.28 -1.81; W 1.75 -1.24 -1.77; W -1.75 1.24 -1.77; W 0.00 0.00 -4.06"}, "saddle of the hop": {"energy_over_the_lowest_site_eV": 0.913, "place": "a short bridge", "nearest_neighbours_A": "2 W at 2.35", "height_over_the_clean_slab's_outermost_atom_A": 1.89, "most_displaced_atom_of_the_slab": "W, by 0.07 Å", "adatom's_Bader_charge_e": -0.51, "adatom's_Hirshfeld_moment_muB": 0.0, "change_in_the_work_function_eV": -0.42, "adatom's_rough_share_of_the_motion_along_the_path": 0.94, "atoms_around_the_adatom_A": "Ru 0.00 0.00 0.00; W -1.39 -0.02 -1.89; W 1.40 0.02 -1.89; W 0.43 2.48 -1.83; W -0.43 -2.48 -1.83; W -2.23 2.50 -1.86; W 2.23 -2.50 -1.86"}}, "clean_surface": {"work_function_eV": {"r²SCAN+rVV10": 5.13, "PBEsol": 5.03, "RPBE": 4.82}, "top_layer's_d_band_centre_from_the_Fermi_level_eV": {"r²SCAN+rVV10": {"W": -0.04}}}, "free_atom": {"moment_muB": {"r²SCAN+rVV10": 4.0, "PBEsol": 4.0, "RPBE": 4.0}}, "run_times": ["r²SCAN+rVV10 relaxation of a bulk metal in the DFT code (1 atoms): 9 s on 8 vCPUs (AMD EPYC).", "r²SCAN+rVV10 relaxation of a clean slab (64 atoms): 330 s on 16 vCPUs (AMD EPYC).", "search for sites and paths on the learned potential PET-MAD-S v1.6.0 (65 atoms): 166 s on 8 vCPUs (Intel Xeon).", "r²SCAN+rVV10 single points that steer the search in the DFT code, 2 runs (65 atoms): 214 to 260 s each on 16 vCPUs (AMD EPYC, AMD EPYC 9755).", "search for sites and paths on the learned potential PET-OMat-S v1.0.0, corrected to the DFT points so far, 2 runs (65 atoms): 131 to 277 s each on 8 vCPUs (AMD EPYC).", "r²SCAN+rVV10 points that settle a minimum, and its search for lower states, in the DFT code (65 atoms): 519 s on 16 vCPUs (AMD EPYC).", "r²SCAN+rVV10 points that settle a saddle, and its search for lower states, in the DFT code (65 atoms): 498 s on 16 vCPUs (AMD EPYC).", "r²SCAN+rVV10 single point of a clean slab, with the search for lower states, in the DFT code (64 atoms): 688 s on 16 vCPUs (AMD EPYC).", "r²SCAN+rVV10 states of a free atom in the DFT code (1 atoms): 40 s on 8 vCPUs (AMD EPYC).", "r²SCAN+rVV10 single points for the adatom's vibrations in the DFT code, 2 runs (65 atoms): 493 to 507 s each on 16 vCPUs (AMD EPYC 9755, Intel Xeon).", "PBEsol relaxation of a bulk metal in the DFT code (1 atoms): 8 s on 8 vCPUs (AMD EPYC).", "PBEsol relaxation of a clean slab, 2 runs (64 atoms): 25 to 230 s each on 16 vCPUs (AMD EPYC, Intel Xeon 6975P-C).", "PBEsol single point of a clean slab, with the search for lower states, in the DFT code (64 atoms): 453 s on 16 vCPUs (Intel Xeon).", "PBEsol states of a free atom in the DFT code (1 atoms): 14 s on 8 vCPUs (AMD EPYC).", "PBEsol points that settle a minimum, and its search for lower states, in the DFT code (65 atoms): 633 s on 16 vCPUs (Intel Xeon).", "PBEsol points that settle a saddle, and its search for lower states, in the DFT code (65 atoms): 518 s on 16 vCPUs (AMD EPYC 9755).", "RPBE relaxation of a bulk metal in the DFT code (1 atoms): 7 s on 8 vCPUs (AMD EPYC).", "RPBE relaxation of a clean slab, 2 runs (64 atoms): 37 to 636 s each on 16 vCPUs (Intel Xeon, Intel Xeon Platinum 8375C).", "RPBE single point of a clean slab, with the search for lower states, in the DFT code (64 atoms): 576 s on 16 vCPUs (Intel Xeon).", "RPBE states of a free atom in the DFT code (1 atoms): 16 s on 8 vCPUs (AMD EPYC).", "RPBE points that settle a minimum, and its search for lower states, in the DFT code (65 atoms): 187 s on 16 vCPUs (AMD EPYC).", "RPBE points that settle a saddle, and its search for lower states, in the DFT code (65 atoms): 240 s on 16 vCPUs (AMD EPYC)."]}